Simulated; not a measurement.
{"formula": "Ga2Sn2S5", "space_group": "Pna2_1", "property": "relaxed structure and ground state", "method": {"name": "RPBE", "program": "dft", "in_general": "The crystal is relaxed with density functional theory in a plane-wave PAW code, using RPBE, a GGA functional, with spin. DFT starts from a learned potential's guess (PET-MAD or PET-OMat) where that lies near the starting structure, and from the starting structure too where the guess goes far. A few collinear magnetic orders are tried wherever a moment survives, and the relaxation keeps the starting symmetry unless such an order lowers it. All this is at 0 K, for perfectly ordered crystals, without zero-point energy, spin–orbit coupling, a Hubbard U or long-range dispersion forces."}, "structure": {"cell": {"a": 13.061, "b": 6.601, "c": 11.295}, "sites": [["Ga", "4a", 0.1828, 0.1596, 0], ["Ga", "4a", 0.2302, 0.6574, 0.1624], ["Sn", "4a", 0.0145, 0.4558, 0.5237], ["Sn", "4a", 0.0303, 0.0373, 0.2919], ["S", "4a", 0.0111, 0.1456, 0.0583], ["S", "4a", 0.0625, 0.6516, 0.2359], ["S", "4a", 0.1741, 1.0015, 0.8122], ["S", "4a", 0.2119, 0.4886, 0.6329], ["S", "4a", 0.2242, 0.4957, 0.9819]], "relaxed_in": "RPBE", "starting_structure": "a measured one from the Crystallography Open Database", "before_relaxation": {"space_group": "Pna2_1", "cell": {"a": 12.41, "b": 6.22, "c": 10.88}, "sites": [["Ga", "4a", 0.1804, 0.145, 0], ["Ga", "4a", 0.2321, 0.6374, 0.1695], ["Sn", "4a", 0.0212, 0.4455, 0.527], ["Sn", "4a", 0.0452, 0.0508, 0.3004], ["S", "4a", 0.0031, 0.138, 0.0578], ["S", "4a", 0.0595, 0.6377, 0.246], ["S", "4a", 0.1711, 0.964, 0.8156], ["S", "4a", 0.2142, 0.4879, 0.6471], ["S", "4a", 0.2271, 0.4934, 0.9778]]}}, "values": {"volume_Å3_per_atom": 27.05, "density_g_per_cm3": 3.66, "formation_energy_eV_per_atom": -0.557, "band_gap_eV": 1.95, "least_direct_gap_eV": 2.1, "magnetic_order": "none"}, "measured": ["Measured at an unlisted temperature: a = 12.410 Å, b = 6.220 Å and c = 10.880 Å (Acta Crystallographica C 39, 814, 1983; COD 2020143). The relaxed volume is 15.9% larger. In the measured cell, the relaxed fractional coordinates put every atom within 0.24 Å of its measured place."], "notes_on_the_results": {"notes": ["Relaxed Ga₂Sn₂S₅: space group Pna2_1, 36 atoms in the primitive cell, 27.05 Å³ per atom, 3.66 g/cm³", "Neighbours: Ga1 and Ga2 have 4 S at 2.29 to 2.37 Å [GaS₄ tetrahedron, angles 101 to 117°]. Sn1 has 4 S at 2.68 to 3.17 Å [SnS₄, all to one side, with angles of 78 to 160°; 1 more S at 3.55 Å]. Sn2 has 4 S (3 at 2.66 to 2.75 and 1 at 3.29 Å) [SnS₄, all to one side, with angles of 74 to 164°; 2 more S at 3.83 to 3.87 Å]. S1 has 1 Ga at 2.34 Å and 3 Sn (1 at 2.68, 1 at 2.75 and 1 at 3.29 Å). S2 has 1 Ga at 2.34 Å and 2 Sn at 2.66 and 2.69 Å. S3 and S4 have 2 Ga at 2.33 to 2.37 Å (111 to 115° apart) and 1 Sn at 2.69 to 2.87 Å. S5 has 2 Ga at 2.29 and 2.30 Å (112° apart) and 1 Sn at 3.17 Å. The shortest Ga–Sn distance is 3.63 Å, Sn–Sn 3.81 Å and Ga–Ga 3.81 Å.", "Formation energy: −0.557 eV per atom, from α-Ga (space group Cmce), grey Sn (space group Fd-3m) and orthorhombic S₈ (space group Fddd).", "Magnetism: no moments survive from a start with parallel spins.", "Band gap (RPBE): 1.95 eV, indirect, from Γ to a point near k = (0.39, 0.35, 0). The least direct gap is 2.10 eV, at a point near k = (0.17, 0.3, 0). Here k is in the reciprocal axes of the conventional cell."]}, "run_times": {"this_calculation": ["The learned potential PET-MAD, first guess at the structure, which DFT may not use (36 atoms): 17 s on 4 vCPUs (AMD EPYC).", "RPBE single point (36 atoms, 12 k-points, spin-polarised): 84 s on 4 vCPUs (Intel Xeon).", "RPBE single point (36 atoms, 54 k-points): 18 s on 16 vCPUs (AMD EPYC).", "RPBE relaxation (36 atoms, 12 k-points, 9 steps): 27 s on 16 vCPUs (AMD EPYC).", "RPBE single point with band energies, 6 runs (36 atoms, 12 k-points): from 14 s (bands at 10 k-points) to 43 s (bands at 40 k-points) on 16 vCPUs, summing to 2.4 min.", "Together these used 57 vCPU-minutes."]}}